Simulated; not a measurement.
{"formula": "TlCl", "space_group": "Pm-3m", "property": "the electronic permittivity and Born charges in a chosen functional, on the same structure", "method": {"name": "the electrons' response, starting from the crystal as relaxed in r²SCAN+rVV10", "program": "our DFT code", "settings": {"functional": "hse06"}, "run_in": "HSE06", "as_run": ["Our DFT code calculated the response to a field by perturbation theory in HSE06, on the structure from r²SCAN+rVV10."], "by_quantity": ["birefringence: HSE06, on the structure from r²SCAN+rVV10, of the electrons alone, at long wavelengths; in size", "electronic permittivity: HSE06, on the structure from r²SCAN+rVV10", "refractive index: HSE06, on the structure from r²SCAN+rVV10, of the electrons alone, at long wavelengths"], "in_general": "Perturbation theory in the chosen functional, with no U, gives the electrons' response to a uniform field, with local fields and exchange and correlation. The structure and magnetic order stay the ground state's, so a difference between functionals is the electrons' alone. Against about 20 crystals' measurements, the mean permittivity in PBEsol was typically 10% high, in r²SCAN 4% high and in HSE06 2% off, more at narrow gaps. Our DFT code, or in a repeat VASP, gives the permittivity and the Born charges, and our own scripts impose the crystal's symmetry and the charges' sum rule, and take square roots for the indices."}, "notes": ["Our DFT code calculated the response to a field by perturbation theory in HSE06, on the structure from r²SCAN+rVV10."], "values": {"electronic_permittivity_in_HSE06": 4.96, "refractive_index_in_HSE06": 2.227, "birefringence_in_HSE06": 0}, "structure": {"cell": {"a": 3.794}, "sites": [["Tl", "1a", 0, 0, 0], ["Cl", "1b", 0.5, 0.5, 0.5]], "relaxed_in": "r²SCAN+rVV10", "starting_structure": "a measured one from the Crystallography Open Database"}, "notes_on_the_results": {"notes": ["Electronic permittivity ε∞, with the ions held: 4.96. Well below the gap and above the vibrations, the mean gives a refractive index of 2.227.", "Born charges in e, as means over directions: Tl +2.05, Cl −2.05."]}, "run_times": {"this_calculation": ["Our DFT code, HSE06 single point (2 atoms, 5×5×5 k-mesh): 12 s on 16 vCPUs (Intel Xeon).", "Our DFT code, HSE06 DFPT permittivity and Born charges with their ground state (2 atoms, 5×5×5 k-mesh, 6×6×6 k-mesh for the field's response in a reduced basis, 4×4×4 k-mesh for the exact exchange in that response): 47 s on 16 vCPUs (Intel Xeon).", "Together these used 16 vCPU-minutes."]}}